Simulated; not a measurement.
{"formula": "CsCdCl3", "space_group": "Pm-3m", "property": "effective masses", "method": {"name": "r²SCAN+rVV10 without spin–orbit coupling or phonons, as the bare bands' conductivity masses, averaged over each edge's carriers at 300 K", "program": "The DFT code and BoltzTraP2 26.3.1", "known_error": "In our tests against HSE06 with spin–orbit coupling, r²SCAN's mean masses were 8% off for the electrons of 12 semiconductors and 13% off for the holes of nine, which were mostly too light."}, "notes": ["The distance to the next band is the least at one k-point, among the states within 0.1 eV of the edge.", "Spin–orbit coupling splits a degenerate valence top, and in our tests on nine cubic crystals made the holes' density-of-states mass 1.8 times lighter.", "The remaining notes are on the crystal's structure and ground state.", "The gap of a halide in r²SCAN+rVV10 is typically 25 to 35% too narrow, by our tests."], "values": {"electron_mass_mₑ": 0.28, "electron_density_of_states_mass_mₑ": 0.27, "effective_density_of_conduction_states_at_300_K_per_cm3": 3.6e+18, "conduction_bottom_at": "Γ", "distance_to_the_next_conduction_band_eV": 4.03, "hole_mass_mₑ": 0.84, "hole_density_of_states_mass_mₑ": 4.7, "effective_density_of_valence_states_at_300_K_per_cm3": 2.6e+20, "valence_top_at": "R", "distance_to_the_next_valence_band_eV": 0.0}, "structure": {"cell": {"a": 5.218}, "sites": [["Cs", "1a", 0, 0, 0], ["Cd", "1b", 0.5, 0.5, 0.5], ["Cl", "3c", 0, 0.5, 0.5]], "relaxed_in": "r²SCAN+rVV10", "starting_structure": "a calculated one from the Materials Project"}, "ground_state": {"method": "r²SCAN+rVV10", "program": "dft", "energy_above_hull_meV_per_atom": 0, "magnetic_order": "none"}, "notes_on_the_results": {"notes": ["Two bands meet at the valence top."]}, "run_times": {"this_property": ["r²SCAN+rVV10 single point with band energies, 3 runs (5 atoms, 54 k-points): from 6 s (bands at 28 k-points) to 9 s (bands at 136 k-points) on 4 vCPUs (AMD EPYC), summing to 23 s.", "r²SCAN+rVV10 single point with band energies, 3 runs (5 atoms, 54 k-points): from 5 s (bands at 242 k-points) to 7 s (bands at 320 k-points) on 16 vCPUs (AMD EPYC), summing to 18 s.", "BoltzTraP2, band interpolation and Boltzmann transport (5 atoms, 6 bands, 462 irreducible k-points): 16 s on 4 vCPUs (Intel Xeon).", "Together these used 7.4 vCPU-minutes."]}}